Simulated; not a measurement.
{"formula": "EuZrS3", "space_group": "Pnma", "property": "Mössbauer parameters", "of": {"nucleus": "151Eu"}, "method": {"name": "r²SCAN", "program": "dft", "known_error": "In our tests its isomer shifts missed 26 measured ones by 1.3 mm/s on average, of a range of 14."}, "notes": ["The parameters are for atoms at rest. Velocities are for the γ ray of 21.54 keV. The coupling is eQVzz, for the ground level's tabulated quadrupole moment Q of +903 mb (Stone, IAEA, INDC(NDS)-0833, 2021).", "The isomer shift is against EuF₃, from the density at the nucleus by a straight line that is fitted to the measured shifts of 26 sites. It spreads the shifts of Eu(II) about half as widely again as they are measured. For Eu(III) it has held only in oxides and a fluoride. Beside Cl and Br, r²SCAN left that ion partly divalent, and its shift 4 mm/s too low. We haven't compared this nucleus's calculated couplings with measured ones.", "Spin–orbit coupling is left out, which can move the gradients at and beside Eu. In our tests it moved some heavy elements' by next to nothing, and Bi's in Bi₂Se₃ by over half.", "The gradients are those of the magnetic state, whose order, uneven filling of the orbitals or slight distortion can give a site a gradient or an asymmetry that the structure's symmetry forbids.", "The remaining notes are on the crystal's structure and ground state.", "r²SCAN can make the volume of a compound of divalent Eu 5% too small.", "r²SCAN puts europium's filled 4f states too high, so the real gap may be much wider than r²SCAN's.", "r²SCAN can choose the wrong magnetic order, or give one to a crystal that really has none."], "caution": "The crystal's structure or ground state is in some doubt; see the notes after the results.", "values": {"sites": {"Eu": {"isomer_shift_mm_per_s": -10.6, "quadrupole_coupling_mm_per_s": -9.69, "Vzz_1e21_V_per_m2": -7.71, "asymmetry": 0.39, "Vzz_axis": "towards a neighbouring S"}}}, "structure": {"cell": {"a": 7.153, "b": 9.689, "c": 6.621}, "sites": [["Eu", "4c", 0.0924, 0.25, 0.4674], ["Zr", "4a", 0, 0, 0], ["S", "4c", 0.4733, 0.25, 0.6141], ["S", "8d", 0.192, 0.5571, 0.6837]], "relaxed_in": "r²SCAN", "starting_structure": "a calculated one from the Materials Project"}, "ground_state": {"method": "r²SCAN", "program": "dft", "energy_above_hull_meV_per_atom": 0, "magnetic_order": "antiferromagnetic", "kind_of_order_is_decided_in_this_method": false}, "notes_on_the_results": {"notes": ["No hyperfine field is given, since in our tests at Eu and Gd its contact part was 3 to 8 times the whole measured field.", "The remaining notes are on the crystal's structure and ground state.", "The magnetic order is undecided, since the lowest states are too close to rank with confidence."]}, "run_times": {"this_property": ["r²SCAN single point with electric field gradients, 2 runs (20 atoms, spin-polarised): 1.9 min (200 k-points) and 3.8 min (420 k-points) on 16 vCPUs (AMD EPYC)."]}}